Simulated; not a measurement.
{"formula": "SrAl2TeO6", "space_group": "C2/c", "property": "phonon spectrum", "method": {"name": "harmonic phonons by finite displacements in r²SCAN", "program": "The DFT code for the forces and phonopy 4.13 for the interpolation, with our own scripts for the force constants and sums", "known_error": "In our tests of r²SCAN on insulators without moments, the highest optical frequency at Γ, without any longitudinal shift, was typically 1.3% from the measured one (91 crystals) and the entropy at 298 K 1.2% (62), with nine in ten within about 6 and 4%, but one soft polar mode was 30% too low."}, "notes": ["The force constants are from frozen waves at 6 distinct wavevectors, on a superlattice that is at least 11 Å across.", "The LO–TO splitting is from Born charges and ε∞ found by perturbation theory with r²SCAN.", "The optical frequencies at Γ are without the shift of the longitudinal modes.", "The sums over the modes are given whether or not the crystal survives to each temperature, and leave out anharmonicity and thermal expansion.", "An instability between the calculated wavevectors could be missed, as could a weak one to a uniform strain.", "The Debye temperature is that of a Debye spectrum with the same mean frequency, and can lie far from the usual one, which rests on the sound waves.", "The dispersion's lines are in the reciprocal axes of the conventional cell, and run from Γ up to the wave that doubles the primitive cell. A point with * is interpolated, which is least sure for the lowest branches, and can make a real mode imaginary. At ζ = 0 the longitudinal modes have their shift for that direction.", "Wavevectors q are in the reciprocal axes of the conventional cell.", "The values leave out spin–orbit coupling.", "The remaining notes are on the crystal's structure and ground state.", "The gap in r²SCAN is typically 20 to 30% too narrow, by our tests."], "structure": {"cell": {"a": 10.398, "b": 9.767, "c": 5.727, "beta": 106.48}, "sites": [["Sr", "4e", 0, 0.158, 0.25], ["Al", "8f", 0.2162, 0.0935, 0.7994], ["Te", "4e", 0, 0.6308, 0.25], ["O", "8f", 0.115, 0.2388, 0.6688], ["O", "8f", 0.1169, 0.3524, 0.1063], ["O", "8f", 0.1682, 0.0147, 0.0392]], "relaxed_in": "r²SCAN", "starting_structure": "a calculated one from the Alexandria database"}, "values": {"has_imaginary_modes": false, "highest_frequency_cm-1": 896, "optical_frequencies_at_gamma_cm-1": [54, 85, 91, 100, 115, 135, 142, 149, 155, 156, 171, 176, 194, 202, 203, 218, 228, 233, 256, 267, 271, 288, 296, 305, 306, 308, 324, 353, 381, 382, 389, 409, 412, 430, 450, 454, 461, 493, 502, 522, 530, 531, 537, 569, 589, 723, 728, 739, 752, 757, 784, 797, 813, 815, 859, 860, 860], "highest_longitudinal_frequency_at_gamma_cm-1": 893, "frequencies_at_zone_boundary_cm-1": {"q = (1/2, 1/2, 0)": [43, 60, 72, 83, 101, 102, 115, 116, 137, 140, 142, 148, 171, 174, 174, 181, 192, 201, 221, 225, 247, 257, 265, 274, 284, 300, 305, 314, 320, 328, 365, 365, 379, 392, 396, 424, 436, 441, 474, 479, 489, 494, 519, 528, 538, 538, 575, 587, 730, 735, 746, 750, 786, 790, 801, 817, 851, 859, 867, 882], "q = (1/2, 1/2, 1/2)": [58, 73, 76, 101, 107, 118, 121, 129, 142, 149, 157, 166, 174, 176, 187, 202, 212, 222, 227, 235, 238, 265, 273, 277, 294, 299, 299, 311, 323, 326, 336, 349, 390, 406, 407, 414, 420, 434, 461, 466, 485, 495, 510, 513, 554, 554, 573, 590, 730, 737, 743, 759, 766, 770, 825, 833, 852, 856, 865, 880], "q = (0, 0, 1/2)": [64, 64, 75, 75, 103, 103, 121, 121, 148, 148, 162, 162, 170, 170, 194, 194, 218, 218, 229, 229, 251, 251, 288, 288, 298, 298, 302, 302, 324, 324, 343, 343, 399, 399, 421, 421, 423, 423, 451, 451, 495, 495, 521, 521, 557, 557, 589, 589, 736, 736, 737, 737, 770, 770, 824, 824, 860, 860, 873, 873], "q = (1, 0, 0)": [69, 80, 96, 102, 102, 107, 123, 126, 132, 135, 136, 157, 167, 173, 177, 193, 199, 206, 214, 218, 241, 254, 267, 268, 281, 298, 300, 304, 327, 344, 364, 365, 373, 377, 379, 427, 427, 437, 480, 481, 484, 501, 520, 530, 533, 545, 579, 585, 713, 733, 742, 761, 789, 791, 824, 825, 831, 849, 869, 896], "q = (1, 0, 1/2)": [87, 87, 101, 101, 115, 115, 121, 121, 144, 144, 167, 167, 169, 169, 203, 203, 210, 210, 246, 246, 253, 253, 268, 268, 283, 283, 308, 308, 319, 319, 354, 354, 390, 390, 415, 415, 431, 431, 469, 469, 486, 486, 508, 508, 537, 537, 585, 585, 740, 740, 759, 759, 768, 768, 825, 825, 859, 859, 868, 868]}, "dispersion_cm-1": {"(ζ, 0, 0)": {"ζ = 0": [0, 0, 0, 54, 85, 91, 100, 115, 135, 142, 149, 155, 156, 171, 185, 196, 202, 203, 226, 228, 233, 256, 271, 277, 288, 305, 306, 308, 315, 324, 353, 381, 389, 405, 412, 418, 430, 450, 454, 461, 493, 503, 530, 531, 533, 537, 569, 589, 728, 739, 752, 757, 781, 797, 810, 815, 859, 860, 860, 874], "ζ = 1/2*": [52, 59, 83, 87, 97, 100, 107, 116, 128, 136, 143, 149, 166, 172, 172, 191, 200, 202, 217, 229, 244, 254, 265, 272, 298, 299, 304, 308, 324, 325, 356, 370, 385, 389, 397, 413, 431, 447, 464, 471, 495, 509, 525, 526, 534, 538, 571, 589, 727, 736, 741, 759, 785, 795, 815, 820, 843, 854, 865, 888], "ζ = 1": [69, 80, 96, 102, 102, 107, 123, 126, 132, 135, 136, 157, 167, 173, 177, 193, 199, 206, 214, 218, 241, 254, 267, 268, 281, 298, 300, 304, 327, 344, 364, 365, 373, 377, 379, 427, 427, 437, 480, 481, 484, 501, 520, 530, 533, 545, 579, 585, 713, 733, 742, 761, 789, 791, 824, 825, 831, 849, 869, 896]}, "(0, ζ, 0)": {"ζ = 0": [0, 0, 0, 54, 85, 91, 100, 115, 135, 142, 149, 155, 162, 171, 176, 194, 202, 203, 218, 228, 234, 262, 267, 271, 296, 302, 305, 306, 308, 353, 360, 381, 382, 393, 409, 412, 430, 450, 454, 493, 500, 502, 522, 530, 532, 537, 569, 589, 723, 728, 739, 752, 777, 784, 797, 813, 859, 859, 860, 889], "ζ = 1/2*": [51, 63, 70, 82, 93, 110, 111, 111, 127, 139, 143, 164, 166, 172, 173, 184, 197, 201, 207, 235, 245, 254, 269, 270, 286, 295, 300, 312, 325, 353, 356, 371, 376, 384, 389, 422, 433, 448, 463, 472, 500, 510, 517, 527, 529, 543, 579, 584, 719, 733, 735, 758, 785, 791, 800, 817, 848, 856, 870, 886], "ζ = 1": [69, 80, 96, 102, 102, 107, 123, 126, 132, 135, 136, 157, 167, 173, 177, 193, 199, 206, 214, 218, 241, 254, 267, 268, 281, 298, 300, 304, 327, 344, 364, 365, 373, 377, 379, 427, 427, 437, 480, 481, 484, 501, 520, 530, 533, 545, 579, 585, 713, 733, 742, 761, 789, 791, 824, 825, 831, 849, 869, 896]}, "(0, 0, ζ)": {"ζ = 0": [0, 0, 0, 54, 90, 91, 100, 115, 135, 142, 152, 155, 156, 171, 177, 195, 202, 203, 228, 230, 233, 256, 267, 271, 288, 299, 305, 306, 308, 324, 353, 381, 389, 409, 412, 430, 450, 454, 460, 461, 493, 506, 530, 531, 537, 569, 572, 589, 724, 728, 739, 752, 757, 797, 805, 815, 859, 860, 860, 888], "ζ = 1/4*": [44, 47, 64, 77, 95, 106, 109, 115, 134, 156, 157, 162, 168, 180, 186, 192, 200, 210, 221, 233, 248, 248, 255, 265, 293, 295, 304, 306, 322, 328, 352, 372, 398, 398, 418, 426, 437, 446, 455, 460, 475, 508, 521, 531, 532, 578, 581, 589, 727, 731, 739, 747, 762, 783, 817, 823, 855, 860, 865, 884], "ζ = 1/2": [64, 64, 75, 75, 103, 103, 121, 121, 148, 148, 162, 162, 170, 170, 194, 194, 218, 218, 229, 229, 251, 251, 288, 288, 298, 298, 302, 302, 324, 324, 343, 343, 399, 399, 421, 421, 423, 423, 451, 451, 495, 495, 521, 521, 557, 557, 589, 589, 736, 736, 737, 737, 770, 770, 824, 824, 860, 860, 873, 873]}}, "density_of_states": {"bin_width_cm-1": 50, "percent_of_modes": [1, 6, 9, 10, 8, 8, 7, 6, 7, 6, 6, 4, 0, 0, 5, 5, 4, 6]}, "mean_frequency_cm-1": 397, "mean_frequency_by_element_cm-1": {"Sr": 149, "Al": 468, "Te": 190, "O": 449}, "debye_temperature_of_the_mean_frequency_K": 762, "widest_gap_cm-1": 109, "branch_groups": [{"branches": 48, "range_cm-1": [0, 604], "kinetic_energy_percent": {"O": 56, "Al": 20, "Sr": 12, "Te": 12}}, {"branches": 12, "range_cm-1": [713, 896], "kinetic_energy_percent": {"O": 78, "Al": 21}}], "zero_point_energy_meV_per_atom": 73.9, "vibrational_free_energy_meV_per_atom": {"50 K": 74, "100 K": 72, "200 K": 63, "298 K": 48, "600 K": -35, "1000 K": -199}, "vibrational_entropy_J_per_K_mol_atoms": {"50 K": 1.3, "100 K": 4.7, "200 K": 12.1, "298 K": 18.6, "600 K": 33.1, "1000 K": 45.0}, "isochoric_heat_capacity_J_per_K_mol_atoms": {"50 K": 2.8, "100 K": 7.5, "200 K": 14.2, "298 K": 18.1, "600 K": 22.6, "1000 K": 24.0}, "isochoric_specific_heat_at_298_K_J_per_g_K": 0.496, "mean_on_site_force_constant_N_per_m": {"Sr": 140, "Al": 423, "Te": 453, "O": 245}, "rms_displacement_along_one_axis_at_298_K_Å": {"Sr": 0.084, "Al": 0.073, "Te": 0.075, "O": 0.094}, "rms_displacement_along_one_axis_at_0_K_Å": {"Sr": 0.04, "Al": 0.044, "Te": 0.033, "O": 0.059}, "rms_displacement_by_axis_at_298_K_Å": {"Sr": {"a": 0.095, "b": 0.085, "c": 0.075}, "Al": {"a": 0.072, "b": 0.08, "c": 0.068}, "Te": {"a": 0.08, "b": 0.069, "c": 0.077}, "O": {"a": 0.095, "b": 0.103, "c": 0.085}}}, "ground_state": {"method": "r²SCAN", "program": "dft", "energy_above_hull_meV_per_atom": 50, "magnetic_order": "none"}, "notes_on_the_results": {"notes": ["The zone's boundary is listed only where a wave doubles the cell. The softest mode there has 34% of its kinetic energy on Sr, 26% on Te, 26% on O and 14% on Al. O moves furthest."]}, "run_times": {"this_property": ["r²SCAN single point (20 atoms, 4×4×4 k-mesh): 19 s on 4 vCPUs (AMD EPYC).", "r²SCAN single point, 143 runs: from 7 s (20 atoms, 4×4×4 k-mesh) to 28 s (40 atoms, 32 k-points) on 16 vCPUs (AMD EPYC), summing to 43 min.", "r²SCAN DFPT permittivity and Born charges with their ground state (20 atoms, 36 k-points, further k-points of its own for the field's response): 13 s on 16 vCPUs (AMD EPYC).", "phonopy, phonon spectrum and thermal properties from given force constants (20 atoms): 6 s on 4 vCPUs (AMD EPYC).", "phonopy, phonon density of states from given force constants (20 atoms): 3 s on 4 vCPUs (AMD EPYC).", "phonopy, phonon dispersion from given force constants (20 atoms): 2 s on 4 vCPUs (AMD EPYC).", "Together these used 12 vCPU-hours."]}}